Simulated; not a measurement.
{"formula": "CrVW2O8", "space_group": "Cmmm", "property": "effective masses", "method": {"name": "r²SCAN+U without spin–orbit coupling or phonons, as the bare bands' conductivity masses, averaged over each edge's carriers at 300 K", "program": "The DFT code and BoltzTraP2 26.3.1", "known_error": "We have no test on magnets, whose masses depend strongly on the functional and the U."}, "notes": ["A carrier's mass is the harmonic mean over directions.", "The distance to the next band is the least at one k-point, among the states within 0.1 eV of the edge.", "A density-of-states mass is that of one band with both spins which would hold as many carriers.", "Spin–orbit coupling on its heavy atoms can change the masses markedly.", "The moments are held in their order, which a real crystal may have lost at 300 K. Another order, even of nearly the same energy, can halve or double a heavy mass.", "These masses can depend strongly on the U, and with the same U two codes differed by a quarter in one of our tests. Real carriers in such a crystal may hop as small polarons, which are left out.", "Coordinates of k are in the reciprocal axes of the conventional cell.", "The remaining notes are on the crystal's structure and ground state.", "The gap in r²SCAN+U may be too narrow, but a U on Mo or W can also open a gap in a crystal that is really a metal.", "The magnetic orders were compared without spin–orbit coupling, which is strong on W, and can change which is lowest.", "r²SCAN+U can choose the wrong magnetic order, or give one to a crystal that really has none."], "caution": "Some of these results are doubtful; see the notes after them.", "values": {"electron_mass_mₑ": 1.4, "electron_masses_by_direction_mₑ": {"along a": 1.1, "along b": 1.2, "along c": 2.4}, "electron_density_of_states_mass_mₑ": 1.4, "effective_density_of_conduction_states_at_300_K_per_cm3": 4.4e+19, "conduction_bottom_at": "near k = (0, 0.42, 0.5)", "distance_to_the_next_conduction_band_of_its_spin_eV": 0.6, "distance_to_the_conduction_bottom_of_the_other_spin_eV": 1.05, "hole_mass_mₑ": 1.5, "hole_masses_by_direction_mₑ": {"along a": 0.72, "along b": 2.8, "along c": 3.2}, "hole_density_of_states_mass_mₑ": 1.1, "effective_density_of_valence_states_at_300_K_per_cm3": 3e+19, "valence_top_at": "Γ", "distance_to_the_next_valence_band_of_its_spin_eV": 0.75, "distance_to_the_valence_top_of_the_other_spin_eV": 1.85}, "structure": {"cell": {"a": 6.386, "b": 6.486, "c": 6.259}, "sites": [["Cr", "2a", 0, 0, 0], ["V", "2d", 0, 0, 0.5], ["W", "4l", 0, 0.5, 0.2485], ["O", "4i", 0, 0.3052, 0], ["O", "4j", 0, 0.3051, 0.5], ["O", "8o", 0.2013, 0, 0.2466]], "relaxed_in": "r²SCAN+U (U = 1 eV on Cr, 1 eV on V and 3 eV on W)", "starting_structure": "a calculated one, made by putting other elements into a structure from the Materials Project or the Crystallography Open Database and relaxing it with the learned potential PET-OMat"}, "ground_state": {"method": "r²SCAN+U", "program": "dft", "energy_above_hull_meV_per_atom": 0, "magnetic_order": "ferromagnetic"}, "notes_on_the_results": {"notes": ["HSE06 puts the conduction bottom at Γ, so the electrons' masses may differ from these.", "HSE06 puts the valence top at zone-boundary point k = (0.5, 0.5, 0.5), so the holes' masses may differ from these.", "The real crystal may be a metal, without these band edges.", "The remaining notes are on the crystal's structure and ground state.", "The gap depends on the magnetic order: on the k-points of the final runs in r²SCAN+U, an order with opposed spins at +9.7 meV per Cr or V or W atom has a gap about 0.3 eV wider than the given order's.", "A U works against bonds between atoms of Mo or W, and favours moments in their place: in our tests with r²SCAN, it removed the pairs of MoO₂'s measured structure, and took the real La₂Mo₂O₇ from 9 to 67 meV per atom above the hull. Here such atoms have moments and lie near enough to bond, so those moments, the structure and any gap may be false, and the crystal may seem more stable than it is."]}, "run_times": {"this_property": ["r²SCAN+U single point with band energies, 5 runs (12 atoms, 288 k-points, spin-polarised): from 10 s (bands at 80 k-points) to 19 s (bands at 279 k-points) on 16 vCPUs (AMD EPYC), summing to 73 s.", "BoltzTraP2, band interpolation and Boltzmann transport (12 atoms, 4 bands, 581 irreducible k-points): 5 s on 4 vCPUs (AMD EPYC).", "Together these used 20 vCPU-minutes."]}}